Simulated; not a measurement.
{"formula": "Bi2AsS", "space_group": "R-3m", "property": "orbital make-up of the electronic states", "method": {"name": "r²SCAN+rVV10, with Löwdin's projections of the states", "program": "our DFT code", "known_error": "In our tests on 61 crystals, our DFT code and VASP agreed within 0.05 eV on a centre and 1 point on a share nine times in ten, but another choice of orbitals often changes a share by 10 to 60% of itself, and typically moves a centre by 0.1 eV, or by 0.3 for an early metal's d and 0.7 for a metal's p."}, "notes": ["Our DFT code projects the states on free atoms' orbitals, made orthogonal by Löwdin's method, and our own script averages over energy, so counts and shares are approximate.", "A shell's centre is the mean energy of the middle 80% of its filled states, over all its element's atoms, and its marks are the means around their 10% and 90% points. Its count includes its share of the bonds, so a formally empty shell has one too.", "Energies are from the Fermi level, and states are counted down to −17 eV. A shell may have gaps between its marks, so its centre is a mean and needn't be a level. Weight in a distant band can pull a mark far out, and the centre too.", "Densities of states are of both spins, and are converged to about 5%, except beside narrow peaks and in dips. Those at the Fermi level are averaged over about 0.1 eV, so beside a steep edge they take in its tail.", "The rest of the states lies in shells that aren't named, such as most elements' outer s, or in no orbital, as between the atoms.", "These states are calculated without spin–orbit coupling, which would split Bi 6p."], "caution": "The crystal's structure or ground state is in some doubt; see the notes after the results.", "structure": {"cell": {"a": 4.014, "c": 22.193}, "sites": [["Bi", "6c", 0, 0, 0.2511], ["As", "3a", 0, 0, 0], ["S", "3b", 0, 0, 0.5]], "relaxed_in": "r²SCAN+rVV10", "starting_structure": "a calculated one from the Alexandria database"}, "values": {"filled_shells": {"Bi 6s": {"electrons_per_atom": 1.9, "centre_eV": -11.23, "lower_mark_eV": -13.9, "upper_mark_eV": -5.3}, "Bi 6p": {"electrons_per_atom": 2.5, "centre_eV": null, "lower_mark_eV": null, "upper_mark_eV": -0.7}, "As 4s": {"electrons_per_atom": 1.8, "centre_eV": -11.07, "lower_mark_eV": -13.5, "upper_mark_eV": -6.3}, "As 4p": {"electrons_per_atom": 3.7, "centre_eV": -3.32, "lower_mark_eV": null, "upper_mark_eV": -1.6}, "S 3p": {"electrons_per_atom": 4.6, "centre_eV": -3.89, "lower_mark_eV": -6.5, "upper_mark_eV": -1.9}}, "states_at_the_fermi_level_per_eV_per_atom": 0.46, "mean_states_per_eV_per_atom_in_ranges_from_the_fermi_level": {"−1.5 to 0 eV": 0.24, "−0.3 to 0 eV": 0.36, "0 to 0.3 eV": 0.55, "0 to 1.5 eV": 0.62}, "shares_at_the_fermi_level_percent": {"Bi 6p": 76, "S 3p": 7, "As 4p": 5, "As 4s": 4, "Bi 6s": 1, "the rest": 6}, "states_at_the_fermi_level_per_eV_per_atom_of_its_element": {"Bi 6s": 0.009, "Bi 6p": 0.7, "As 4s": 0.077, "As 4p": 0.098, "S 3p": 0.14}}, "ground_state": {"method": "r²SCAN+rVV10", "program": "our DFT code", "energy_above_hull_meV_per_atom": 130, "magnetic_order": "none"}, "notes_on_the_results": {"notes": ["Part of Bi 6p lies far down, among the s bands, which pull its lower mark down to −10.5 eV, and can pull its centre too, which comes out at −4.08 eV, so neither is given as a value.", "Part of As 4p lies far down, among the s bands, which pull its lower mark down to −8.2 eV, so that isn't given as a value.", "Within 1.5 eV of the Fermi level the density of states, per eV and atom and averaged over about 0.1 eV, is highest (0.67) at +1.40 eV. Within 1.5 eV of the Fermi level it is lowest (0.13) at −0.90 eV.", "The remaining notes are on the crystal's structure and ground state.", "Started from a learned potential's guess instead, DFT relaxes the crystal into another form, with space group R-3m and 25.74 Å³ per atom, which is 7 meV per atom lower, and which the energy above the hull doesn't count."]}, "run_times": {"this_property": ["Our DFT code, r²SCAN+rVV10 single point with density of states (4 atoms, 10×10×10 k-mesh, 19×19×19 k-mesh for the density of states): 18 s on 16 vCPUs (AMD EPYC)."]}}